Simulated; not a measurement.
{"series": "Responses to fields and strains: Al0.67Sc0.33N with 2 X on cation sites and 2 Ti on cation sites, in a cell of 48 formula units, stress-free", "what_changes": "the element X", "about": "These values are gathered from the members' own records, and the series may have further members that aren't given here. A pair of members is compared in the methods that have both. The methods disagree on it if two put it in opposite orders, each by more than any stated margin, and it's otherwise too close to tell if one is within that margin. Signs are counted likewise. A percentage is null where the mean size is within the margin. Agreement between methods doesn't show that they're right.", "quantities": [{"quantity": "the wurtzite phase's static permittivity along c", "methods_and_checks": ["DFT, for one domain at 0 K, from structures that the learned potential PET-MAD proposed. Each functional has its own relaxations. Against measurements, the static permittivity of stress-free cells in r²SCAN+rVV10 had errors of −35 to +15% (9 values) in AlN and its alloys."], "members": [{"member": "Mg", "r²SCAN+rVV10": 13.83, "r²SCAN": 13.73, "PBEsol": 15.02, "LDA": 15.0, "HSE06": 13.61}, {"member": "Ca", "r²SCAN+rVV10": 13.72, "r²SCAN": 13.68, "PBEsol": 14.86, "LDA": 14.75, "HSE06": 13.51}, {"member": "Zn", "r²SCAN+rVV10": 14.11, "r²SCAN": 14.02, "PBEsol": 15.33, "LDA": 15.28, "HSE06": 13.86}], "agreement": {"margin": 0.05, "all methods": {"on_each_member's_sign": {"agree": 3, "disagree": 0}, "on_each_pair's_order": {"agree": 2, "disagree": 0, "too_close_to_tell": 1}}, "r²SCAN against r²SCAN+rVV10": {"on_each_member's_sign": {"agree": 3, "disagree": 0}, "on_each_pair's_order": {"agree": 2, "disagree": 0, "too_close_to_tell": 1}, "mean_difference": -0.0767, "mean_absolute_difference_as_percent_of_the_mean_size": 0.6, "mean_absolute_difference_in_changes_between_members_as_percent_of_their_mean_size": 15.4}, "PBEsol against r²SCAN+rVV10": {"on_each_member's_sign": {"agree": 3, "disagree": 0}, "on_each_pair's_order": {"agree": 3, "disagree": 0}, "mean_difference": 1.18, "mean_absolute_difference_as_percent_of_the_mean_size": 8.5, "mean_absolute_difference_in_changes_between_members_as_percent_of_their_mean_size": 20.5}, "LDA against r²SCAN+rVV10": {"on_each_member's_sign": {"agree": 3, "disagree": 0}, "on_each_pair's_order": {"agree": 3, "disagree": 0}, "mean_difference": 1.12, "mean_absolute_difference_as_percent_of_the_mean_size": 8.1, "mean_absolute_difference_in_changes_between_members_as_percent_of_their_mean_size": 35.9}, "HSE06 against r²SCAN+rVV10": {"on_each_member's_sign": {"agree": 3, "disagree": 0}, "on_each_pair's_order": {"agree": 3, "disagree": 0}, "mean_difference": -0.227, "mean_absolute_difference_as_percent_of_the_mean_size": 1.6, "mean_absolute_difference_in_changes_between_members_as_percent_of_their_mean_size": 10.3}}}, {"quantity": "the wurtzite phase's e33, in C/m²", "methods_and_checks": ["DFT, for one domain at 0 K, from structures that the learned potential PET-MAD proposed. Each functional has its own relaxations. Against measurements, the constants e of stress-free cells in r²SCAN+rVV10 had errors of −13 to +24% (14 values) in AlN and its alloys."], "members": [{"member": "Mg", "r²SCAN+rVV10": 2.72, "r²SCAN": 2.58, "PBEsol": 2.94, "LDA": 3.17, "HSE06": 2.7}, {"member": "Ca", "r²SCAN+rVV10": 2.59, "r²SCAN": 2.47, "PBEsol": 2.79, "LDA": 2.98, "HSE06": 2.57}, {"member": "Zn", "r²SCAN+rVV10": 2.69, "r²SCAN": 2.56, "PBEsol": 2.92, "LDA": 3.13, "HSE06": 2.68}], "agreement": {"margin": 0.015, "all methods": {"on_each_member's_sign": {"agree": 3, "disagree": 0}, "on_each_pair's_order": {"agree": 3, "disagree": 0}}, "r²SCAN against r²SCAN+rVV10": {"on_each_member's_sign": {"agree": 3, "disagree": 0}, "on_each_pair's_order": {"agree": 3, "disagree": 0}, "mean_difference": -0.13, "mean_absolute_difference_as_percent_of_the_mean_size": 4.9, "mean_absolute_difference_in_changes_between_members_as_percent_of_their_mean_size": 15.4}, "PBEsol against r²SCAN+rVV10": {"on_each_member's_sign": {"agree": 3, "disagree": 0}, "on_each_pair's_order": {"agree": 3, "disagree": 0}, "mean_difference": 0.217, "mean_absolute_difference_as_percent_of_the_mean_size": 8.1, "mean_absolute_difference_in_changes_between_members_as_percent_of_their_mean_size": 23.1}, "LDA against r²SCAN+rVV10": {"on_each_member's_sign": {"agree": 3, "disagree": 0}, "on_each_pair's_order": {"agree": 3, "disagree": 0}, "mean_difference": 0.427, "mean_absolute_difference_as_percent_of_the_mean_size": 16.0, "mean_absolute_difference_in_changes_between_members_as_percent_of_their_mean_size": 46.2}, "HSE06 against r²SCAN+rVV10": {"on_each_member's_sign": {"agree": 3, "disagree": 0}, "on_each_pair's_order": {"agree": 3, "disagree": 0}, "mean_difference": -0.0167, "mean_absolute_difference_as_percent_of_the_mean_size": 0.6, "mean_absolute_difference_in_changes_between_members_as_percent_of_their_mean_size": 7.7}}}, {"quantity": "the wurtzite phase's d33 with its plane clamped, in pm/V", "methods_and_checks": ["DFT, for one domain at 0 K, from structures that the learned potential PET-MAD proposed. Each functional has its own relaxations. Against measurements, the constants d of stress-free cells in r²SCAN+rVV10 had errors of −22 to +28% (9 values) in AlN and its alloys."], "members": [{"member": "Mg", "r²SCAN+rVV10": 14.5, "r²SCAN": 13.39, "PBEsol": 18.27, "LDA": 19.87, "HSE06": 14.38}, {"member": "Ca", "r²SCAN+rVV10": 13.55, "r²SCAN": 12.69, "PBEsol": 16.73, "LDA": 17.82, "HSE06": 13.44}, {"member": "Zn", "r²SCAN+rVV10": 13.93, "r²SCAN": 12.9, "PBEsol": 17.35, "LDA": 18.72, "HSE06": 13.84}], "agreement": {"margin": 0.05, "all methods": {"on_each_member's_sign": {"agree": 3, "disagree": 0}, "on_each_pair's_order": {"agree": 3, "disagree": 0}}, "r²SCAN against r²SCAN+rVV10": {"on_each_member's_sign": {"agree": 3, "disagree": 0}, "on_each_pair's_order": {"agree": 3, "disagree": 0}, "mean_difference": -1.0, "mean_absolute_difference_as_percent_of_the_mean_size": 7.1, "mean_absolute_difference_in_changes_between_members_as_percent_of_their_mean_size": 26.3}, "PBEsol against r²SCAN+rVV10": {"on_each_member's_sign": {"agree": 3, "disagree": 0}, "on_each_pair's_order": {"agree": 3, "disagree": 0}, "mean_difference": 3.46, "mean_absolute_difference_as_percent_of_the_mean_size": 24.7, "mean_absolute_difference_in_changes_between_members_as_percent_of_their_mean_size": 62.1}, "LDA against r²SCAN+rVV10": {"on_each_member's_sign": {"agree": 3, "disagree": 0}, "on_each_pair's_order": {"agree": 3, "disagree": 0}, "mean_difference": 4.81, "mean_absolute_difference_as_percent_of_the_mean_size": 34.4, "mean_absolute_difference_in_changes_between_members_as_percent_of_their_mean_size": 115.8}, "HSE06 against r²SCAN+rVV10": {"on_each_member's_sign": {"agree": 3, "disagree": 0}, "on_each_pair's_order": {"agree": 3, "disagree": 0}, "mean_difference": -0.107, "mean_absolute_difference_as_percent_of_the_mean_size": 0.8, "mean_absolute_difference_in_changes_between_members_as_percent_of_their_mean_size": 3.2}}}, {"quantity": "the wurtzite phase's thickness coupling kt², in %", "methods_and_checks": ["DFT, for one domain at 0 K, from structures that the learned potential PET-MAD proposed. Each functional has its own relaxations. Against measurements, the coupling of stress-free cells in r²SCAN+rVV10 had errors of −4 to +94% (7 values) in AlN and its alloys."], "members": [{"member": "Mg", "r²SCAN+rVV10": 24.3, "r²SCAN": 22.1, "PBEsol": 28.8, "LDA": 32.2, "HSE06": 24.4}, {"member": "Ca", "r²SCAN+rVV10": 22.4, "r²SCAN": 20.6, "PBEsol": 26.2, "LDA": 28.9, "HSE06": 22.4}, {"member": "Zn", "r²SCAN+rVV10": 23.1, "r²SCAN": 21.0, "PBEsol": 27.1, "LDA": 30.2, "HSE06": 23.2}], "agreement": {"margin": 0.15, "all methods": {"on_each_member's_sign": {"agree": 3, "disagree": 0}, "on_each_pair's_order": {"agree": 3, "disagree": 0}}, "r²SCAN against r²SCAN+rVV10": {"on_each_member's_sign": {"agree": 3, "disagree": 0}, "on_each_pair's_order": {"agree": 3, "disagree": 0}, "mean_difference": -2.03, "mean_absolute_difference_as_percent_of_the_mean_size": 8.7, "mean_absolute_difference_in_changes_between_members_as_percent_of_their_mean_size": 21.1}, "PBEsol against r²SCAN+rVV10": {"on_each_member's_sign": {"agree": 3, "disagree": 0}, "on_each_pair's_order": {"agree": 3, "disagree": 0}, "mean_difference": 4.1, "mean_absolute_difference_as_percent_of_the_mean_size": 17.6, "mean_absolute_difference_in_changes_between_members_as_percent_of_their_mean_size": 36.8}, "LDA against r²SCAN+rVV10": {"on_each_member's_sign": {"agree": 3, "disagree": 0}, "on_each_pair's_order": {"agree": 3, "disagree": 0}, "mean_difference": 7.17, "mean_absolute_difference_as_percent_of_the_mean_size": 30.8, "mean_absolute_difference_in_changes_between_members_as_percent_of_their_mean_size": 73.7}, "HSE06 against r²SCAN+rVV10": {"on_each_member's_sign": {"agree": 3, "disagree": 0}, "on_each_pair's_order": {"agree": 3, "disagree": 0}, "mean_difference": 0.0667, "mean_absolute_difference_as_percent_of_the_mean_size": 0.3, "mean_absolute_difference_in_changes_between_members_as_percent_of_their_mean_size": 5.3}}}, {"quantity": "the wurtzite phase's C33, in GPa", "methods_and_checks": ["DFT, for one domain at 0 K, from structures that the learned potential PET-MAD proposed. Each functional has its own relaxations. Against measurements, the stiffness of stress-free cells in r²SCAN+rVV10 had errors of −16 to +14% (19 values) in AlN and its alloys."], "members": [{"member": "Mg", "r²SCAN+rVV10": 187.0, "r²SCAN": 193.0, "PBEsol": 161.0, "LDA": 160.0, "HSE06": 188.0}, {"member": "Ca", "r²SCAN+rVV10": 191.0, "r²SCAN": 195.0, "PBEsol": 167.0, "LDA": 167.0, "HSE06": 191.0}, {"member": "Zn", "r²SCAN+rVV10": 193.0, "r²SCAN": 199.0, "PBEsol": 168.0, "LDA": 167.0, "HSE06": 193.0}], "agreement": {"margin": 1.5, "all methods": {"on_each_member's_sign": {"agree": 3, "disagree": 0}, "on_each_pair's_order": {"agree": 2, "disagree": 0, "too_close_to_tell": 1}}, "r²SCAN against r²SCAN+rVV10": {"on_each_member's_sign": {"agree": 3, "disagree": 0}, "on_each_pair's_order": {"agree": 3, "disagree": 0}, "mean_difference": 5.33, "mean_absolute_difference_as_percent_of_the_mean_size": 2.8, "mean_absolute_difference_in_changes_between_members_as_percent_of_their_mean_size": 33.3}, "PBEsol against r²SCAN+rVV10": {"on_each_member's_sign": {"agree": 3, "disagree": 0}, "on_each_pair's_order": {"agree": 2, "disagree": 0, "too_close_to_tell": 1}, "mean_difference": -25.0, "mean_absolute_difference_as_percent_of_the_mean_size": 13.1, "mean_absolute_difference_in_changes_between_members_as_percent_of_their_mean_size": 33.3}, "LDA against r²SCAN+rVV10": {"on_each_member's_sign": {"agree": 3, "disagree": 0}, "on_each_pair's_order": {"agree": 2, "disagree": 0, "too_close_to_tell": 1}, "mean_difference": -25.7, "mean_absolute_difference_as_percent_of_the_mean_size": 13.5, "mean_absolute_difference_in_changes_between_members_as_percent_of_their_mean_size": 50.0}, "HSE06 against r²SCAN+rVV10": {"on_each_member's_sign": {"agree": 3, "disagree": 0}, "on_each_pair's_order": {"agree": 3, "disagree": 0}, "mean_difference": 0.333, "mean_absolute_difference_as_percent_of_the_mean_size": 0.2, "mean_absolute_difference_in_changes_between_members_as_percent_of_their_mean_size": 16.7}}}]}